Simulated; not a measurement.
{"formula": "CuIn2PSe2", "space_group": "I-4m2", "property": "infrared spectrum", "method": {"name": "r²SCAN+rVV10, from the harmonic vibrations at Γ and the Born charges, with the response to a field in r²SCAN", "program": "dft", "known_error": "In our tests of r²SCAN on 200 measured infrared and Raman lines of 41 crystals, half of the frequencies were within 1.6% and nine in ten within 7%, soft ones worst, but no intensity was compared with a measurement."}, "notes": ["By symmetry, the optical modes are 2A1, seen in Raman spectra alone; and 3B2 + 5E, seen in both Raman and infrared spectra.", "Only a few kinds of bond are examined in naming a mode's motion, so it may also stretch others.", "The lines are at their harmonic, transverse frequencies. Stability away from Γ wasn't calculated. Intensities are areas, averaged over directions and for a mole of the formula as it's written. A relative one has the largest as 100, and is null where symmetry forbids the line. Brackets give the direction of the field that is absorbed. Only the main shares of the kinetic energy are given.", "The remaining notes are on the crystal's structure and ground state.", "r²SCAN+rVV10 puts Cu's and Ag's filled d levels too high, so such a compound's gap is typically 0.6 to 1.1 eV too narrow, and can close."], "caution": "Some of these results are doubtful; see the notes after them.", "values": {"infrared_active_lines": 8, "strongest_line_cm-1": null}, "structure": {"cell": {"a": 4.131, "c": 17.335}, "sites": [["Cu", "2a", 0, 0, 0], ["In", "4e", 0, 0, 0.3352], ["P", "2c", 0, 0.5, 0.25], ["Se", "4f", 0, 0.5, 0.5722]], "relaxed_in": "r²SCAN+rVV10", "starting_structure": "a calculated one, made by putting other elements into a structure from the Materials Project or the Crystallography Open Database and relaxing it with the learned potential PET-OMat"}, "ground_state": {"method": "r²SCAN+rVV10", "program": "dft", "energy_above_hull_meV_per_atom": 12, "magnetic_order": "none"}, "notes_on_the_results": {"notes": ["In r²SCAN+rVV10 the least direct gap is only 0.12 eV, under our limit of 0.3 eV, below which the response to a field may not be converged. So the spectrum's numbers are only as calculated, and none but the number of lines counts as a value.", "The Born charges, as means over directions and each element's atoms, are 1.14 for Cu, 2.71 for In, −2.63 for P and −1.97 for Se. A line's dipole needn't follow from the mean Born charges, since their principal values run from −2.80 to −1.30 for Se.", "The highest longitudinal wave lies at 332 cm⁻¹."]}, "run_times": {"this_property": ["r²SCAN+rVV10 finite-difference Γ-point phonons with their ground state (6 atoms, 243 k-points): 38 s on 16 vCPUs (AMD EPYC).", "r²SCAN DFPT permittivity and Born charges with their ground state (6 atoms, 243 k-points, 6,561-point k-mesh for the density and further k-points of its own for the field's response): 49 s on 16 vCPUs (AMD EPYC).", "Together these used 23 vCPU-minutes."]}}